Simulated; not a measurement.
{"formula": "Zn2Fe3VO8", "space_group": "C2/m", "property": "Bader charges", "method": {"name": "r²SCAN+U (U = 2.5 eV on Fe and 1 eV on V), with Bader's analysis of the density", "program": "our DFT code", "known_error": "In our tests on over 100 crystals, our DFT code's and VASP's mean charges of an element differed by 0.01 e in the median, and by about 0.3 e at most, in perchlorates, where our DFT code's match a calculation with all the electrons."}, "notes": ["A Bader charge is not an oxidation state: in a salt it's usually smaller, and in an alloy it also counts how the atoms share the space.", "Our own script averages the atoms' charges, and gives any maximum of the density on a bond between two like atoms of a non-metal or metalloid to those atoms.", "The remaining notes are on the crystal's structure and ground state.", "In our tests on oxides, the gap in r²SCAN with a U missed measured ones by 0.5 eV on average, and was about as often too wide as too narrow.", "r²SCAN+U can choose the wrong magnetic order, or give one to a crystal that really has none.", "With a U, an order of the d orbitals can distort a crystal far more than it really does."], "caution": "The crystal's structure or ground state is in some doubt; see the notes after the results.", "values": {"mean_charges_e": {"Zn": 1.35, "Fe": 1.91, "V": 1.97, "O": -1.3}, "mean_basin_volumes_Å3": {"Zn": 10.8, "Fe": 7.5, "V": 7.7, "O": 12.3}}, "structure": {"cell": {"a": 10.323, "b": 5.95, "c": 5.955, "beta": 124.81}, "sites": [["Zn", "4i", 0.3736, 0, 0.1227], ["Fe", "2a", 0, 0, 0], ["Fe", "4f", 0.25, 0.25, 0.5], ["V", "2c", 0, 0, 0.5], ["O", "4i", 0.238, 0, 0.2571], ["O", "4i", 0.2421, 0, 0.7215], ["O", "8j", 0.0087, 0.2288, 0.2628]], "relaxed_in": "r²SCAN+U (U = 2.5 eV on Fe and 1 eV on V)", "starting_structure": "a guess, made by putting other elements into another crystal's structure, and relaxing or resizing it with learned potentials"}, "ground_state": {"method": "r²SCAN+U", "program": "our DFT code", "energy_above_hull_meV_per_atom": 0, "magnetic_order": "antiferromagnetic", "kind_of_order_is_decided_in_this_method": false}, "notes_on_the_results": {"notes": ["The remaining notes are on the crystal's structure and ground state.", "The crystal's structure is within 0.1 Å of space group R-3m.", "The crystal's relaxation began in space group R-3m with 14 atoms in the primitive cell, and didn't keep that symmetry.", "The magnetic order is undecided, since the lowest states are too close to rank with confidence.", "The gap depends on the order: in r²SCAN+U and on the same k-points, another state, with a net moment of 13.0 μB per formula unit, has a gap that is 0.40 eV narrower."]}, "run_times": {"this_property": ["Our DFT code, r²SCAN+U single point with Bader charges (28 atoms, 147 k-points, spin-polarised): 2.1 min on 16 vCPUs (AMD EPYC)."]}}